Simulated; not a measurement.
{"step": "Si• + HCl → Si–Cl + H", "site": "a dangling bond on Si, backed by three C", "place": "0.7 Å into the 4H-SiC from interface 1, the Si face, (0001), of 4H-SiC under nitrided SiO₂", "stack": "nitrided SiO₂ on the polar faces of 4H-SiC", "series": ["a molecule that passivates one dangling bond and frees an H atom (at H183, a dangling bond on Si, backed by three C) in a stack of nitrided SiO₂ on the polar faces of 4H-SiC, by the molecule"], "model": "The clean cell has 283 atoms and is 11.1 × 11.1 Å in the plane. It repeats 15 Å of 4H-SiC and 12 Å of amorphous SiO₂, with no vacuum. In the plane the 4H-SiC has r²SCAN's lattice constant (a = 3.078 Å). The film is one small, fully bonded network of about 2.3 g/cm³, which stands in for the glass. It has five N atoms near interface 1, but its band edges and permittivity are taken as the pure oxide's. Interface 1 has six Si–O and five Si–N bonds to the film, with one C adatom on three Si. Interface 2 has three C–Si and three C–O bonds to the film, with eight threefold N atoms in place of C. The cell is one of 48 networks that were annealed by switching bonds under a model of springs, with three H atoms on chosen sorts of site. The learned potential PET-MAD relaxed the lowest, and r²SCAN chose among eight for a low energy, a clean gap, a small field in the channel and a usual density. The cell was aged until 47 anneals and pushes with PET-MAD proposed nothing that r²SCAN put 0.01 eV lower. r²SCAN then relaxed its atoms and its period. A real interface has many local structures, and this is only one.", "method": "Plane-wave PAW DFT in our DFT code, with waves that fade out about a cutoff of 510 eV and end at 561, the one k-point (¼, ¼, ¼) and 0.01 eV of Gaussian smearing. A model of springs sketched routes for this step, with its possible partners and the sides from which they meet. A learned potential followed those, and proposed 3 routes. The meta-GGA r²SCAN took a single point at each one's top, and relaxed the ends of each, with all atoms free in a fixed lattice. It ran a climbing-image nudged elastic band of five inner images on 2 of them, and the one with about the lowest top is given, with a preference for the named bonds and for low ends. The screened hybrid HSE06 then relaxed that route's ends and band again. The values in the double range-separated hybrid HISS and the long-range corrected hybrid LC-ωPBE are single points on HSE06's structures. The values in r²SCAN+rVV10 and the GGA RPBE are single points on r²SCAN's structures. The periodic images of each stage's fitted dipole are removed by this study's own model of layered dielectrics. Every functional's start, top and end were solved with a search for lower electronic states. This is one step at one site of one model, and another mechanism can be lower. The energies have no vibrations, tunnelling or temperature.", "known_errors": "Against 10 measured activation energies of H₂'s reaction with dangling bonds and of the H's loss, with zero-point terms, HSE06 was 0.35 eV off on average (16% of their size). That missed our marks, but beat predicting no change between like cases. The others' mean misses were: HISS 0.36 eV (17%), r²SCAN 0.39 eV (18%). At the Si and Ge of a channel, its barriers counted from H₂ in the gas were on average 0.33 eV too low (21%), and its energies to free an H atom 0.48 eV too high (18%). Some of the measured barriers count from H₂ dissolved in the oxide, which could move that first error by 0.1 eV (6%) either way. Those are all in Si, SiGe, SiC or SiO₂, and no other material's, passivant's or step's energy was checked. In 162 cases drawn at random, a wider search from another seed found a top over 0.1 eV lower in r²SCAN for 11, by up to 1.05 eV (65% of its barrier). In 124 cases, VASP's r²SCAN barrier on the same structures differed by 0.01 eV on average (0.9%). A site alone was relaxed once from the clean stack's structure, with no search for lower forms. ", "conventions": "The reaction energy is the end's less the start's. Each is this route's own local minimum, with the reactants or the products side by side, and their lowest form can lie well under it. Atoms keep their numbers in the clean stack, but for added ones and the site's own H, which follow those, and z runs across the layers. Each near atom is given in one periodic image, so a bond may cross the cell's edge. An IAO charge is an atom's charge in our DFT code's intrinsic atomic orbitals.", "bonds_in_HSE06": {"broken": ["Cl284–H285"], "formed": ["Si177–Cl284"]}, "barrier_eV": {"HSE06": 0.25, "HISS": 0.25, "LC-ωPBE": 0.29, "r²SCAN": 0.15, "r²SCAN+rVV10": 0.14, "RPBE": 0.27}, "reverse_barrier_eV": {"HSE06": 0.6, "HISS": 0.77, "LC-ωPBE": 0.93, "r²SCAN": 0.59, "r²SCAN+rVV10": 0.61, "RPBE": 0.39}, "reaction_energy_eV": {"HSE06": -0.35, "HISS": -0.52, "LC-ωPBE": -0.64, "r²SCAN": -0.44, "r²SCAN+rVV10": -0.47, "RPBE": -0.12}, "eV over the neutral dangling bond alone and HCl in the gas": {"start": {"HSE06": 0.95, "HISS": 0.96, "LC-ωPBE": 1.08, "r²SCAN": 0.72, "r²SCAN+rVV10": 0.4, "RPBE": 1.44}, "top": {"HSE06": 1.2, "HISS": 1.21, "LC-ωPBE": 1.36, "r²SCAN": 0.88, "r²SCAN+rVV10": 0.54, "RPBE": 1.71}, "end": {"HSE06": 0.61, "HISS": 0.44, "LC-ωPBE": 0.44, "r²SCAN": 0.28, "r²SCAN+rVV10": -0.07, "RPBE": 1.32}}, "eV over the neutral passivated site alone and a free H atom": {"start": {"HSE06": 0.55, "HISS": 0.7, "LC-ωPBE": 0.83, "r²SCAN": 0.46, "r²SCAN+rVV10": 0.39, "RPBE": 0.49}, "top": {"HSE06": 0.8, "HISS": 0.95, "LC-ωPBE": 1.12, "r²SCAN": 0.61, "r²SCAN+rVV10": 0.53, "RPBE": 0.75}, "end": {"HSE06": 0.2, "HISS": 0.18, "LC-ωPBE": 0.19, "r²SCAN": 0.01, "r²SCAN+rVV10": -0.07, "RPBE": 0.36}}, "reaction_energy_between_the_separated_parts_eV": {"HSE06": 0.4, "HISS": 0.26, "LC-ωPBE": 0.24, "r²SCAN": 0.27, "r²SCAN+rVV10": 0.0, "RPBE": 0.96}, "agreement_of_the_functionals": {"spread_of_the_barrier": "0.15 eV, or 60% of HSE06's barrier", "all_give_the_reaction_energy_one_sign": true}, "paths": {"HSE06": {"distance_along_it_angstrom": [0.0, 0.73, 1.12, 1.7, 2.29, 2.96, 3.65], "uncorrected_energy_eV": [0.0, 0.05, 0.09, 0.17, 0.25, -0.28, -0.35], "lengths_angstrom": {"Si177–Cl284": [2.63, 2.77, 2.83, 2.68, 2.27, 2.05, 2.05], "Cl284–H285": [1.32, 1.32, 1.3, 1.3, 1.46, 2.34, 2.89]}}, "r²SCAN": {"distance_along_it_angstrom": [0.0, 0.72, 1.11, 1.71, 2.29, 3.01, 3.64], "uncorrected_energy_eV": [0.0, 0.05, 0.07, 0.14, 0.15, -0.39, -0.45], "lengths_angstrom": {"Si177–Cl284": [2.64, 2.78, 2.85, 2.67, 2.33, 2.05, 2.05], "Cl284–H285": [1.33, 1.33, 1.3, 1.3, 1.43, 2.39, 2.89]}}}, "hydrogen's_vibrations_in_r²SCAN": {"moving_atoms_with_all_others_held": ["H285"], "harmonic_modes_per_cm": {"start": [588, 795, 2222], "top": [390, 596, 1283], "end": [256, 394, 501]}, "note": "The top's unstable mode needs atoms that are held here, so it isn't among these, and the top's zero-point term keeps a mode too many.", "zero_point_energy_to_add_eV": {"barrier": {"H": -0.083, "D": -0.059}, "reverse_barrier": {"H": 0.069, "D": 0.049}, "reaction_energy": {"H": -0.152, "D": -0.108}}}, "rates": {"about": "Estimates as (kT/h) exp(−barrier/kT), with any zero-point term above, and with no entropy or tunnelling. They are for atoms that already lie as at that end, so the supply of a reactant isn't in them. A barrier under 0.15 eV has none, nor has a path with no top between its ends, or an end that is held or that lies over a dip. The isotope ratio is from the harmonic partition functions of the modes above. An error of 0.1 eV is a factor of 18 at 125 °C, and of 6 at 400 °C.", "forward at 125 °C": {"log10_per_second": {"HSE06": 10.8, "HISS": 10.8, "LC-ωPBE": 10.3, "RPBE": 10.6}, "spread_in_decades": 0.5, "rate_over_that_with_D_for_every_moving_H": 1.8}, "forward at 400 °C": {"log10_per_second": {"HSE06": 11.9, "HISS": 11.9, "LC-ωPBE": 11.6, "RPBE": 11.7}, "spread_in_decades": 0.3, "rate_over_that_with_D_for_every_moving_H": 1.3}, "reverse at 125 °C": {"log10_per_second": {"HSE06": 4.5, "HISS": 2.3, "LC-ωPBE": 0.3, "r²SCAN": 4.6, "r²SCAN+rVV10": 4.3, "RPBE": 7.1}, "spread_in_decades": 6.8, "rate_over_that_with_D_for_every_moving_H": 0.7}, "reverse at 400 °C": {"log10_per_second": {"HSE06": 8.1, "HISS": 6.9, "LC-ωPBE": 5.7, "r²SCAN": 8.2, "r²SCAN+rVV10": 8.1, "RPBE": 9.7}, "spread_in_decades": 4.0, "rate_over_that_with_D_for_every_moving_H": 0.9}}, "electrons_in_HSE06": {"gap of 4H-SiC, eV": 3.13, "start": {"iao_charges": {"Cl284": -0.12, "H285": 0.25, "Si177": 0.85}, "hirshfeld_spins": {"Si177": 0.27, "Si146": 0.08, "Si149": 0.07, "Si148": 0.07}, "localised orbitals over the valence edge of 4H-SiC": [{"eV": 2.31, "spin": "up", "filling": 1.0, "largest_shares": {"Si177": 0.27, "Si146": 0.07, "Si149": 0.05, "Si148": 0.05}}]}, "top": {"iao_charges": {"Cl284": -0.1, "H285": 0.04, "Si177": 0.89}, "hirshfeld_spins": {"H285": 0.26, "Si177": 0.25, "Cl284": 0.2, "C163": 0.04}, "localised orbitals over the valence edge of 4H-SiC": [{"eV": 1.77, "spin": "up", "filling": 1.0, "largest_shares": {"H285": 0.29, "Si177": 0.24, "Cl284": 0.18, "C163": 0.06}}, {"eV": 3.71, "spin": "down", "filling": 0.0, "largest_shares": {"Si177": 0.11, "H285": 0.07, "Cl284": 0.04, "C163": 0.02}}]}, "end": {"iao_charges": {"Cl284": -0.25, "H285": 0.01, "Si177": 1.07}, "hirshfeld_spins": {"H285": 0.73}}}, "ends_in_HSE06": {"start": [{"atom": "Cl284", "bonds_angstrom": {"H285": 1.324}}, {"atom": "H285", "bonds_angstrom": {"Cl284": 1.324}}, {"atom": "Si177", "bonds_angstrom": {"C163": 1.848, "C164": 1.853, "C161": 1.854}, "bond_angles_degrees": [117.6, 118.4, 120.8]}], "end": [{"atom": "Cl284", "bonds_angstrom": {"Si177": 2.047}}, {"atom": "H285", "bonds_angstrom": {}}, {"atom": "Si177", "bonds_angstrom": {"C161": 1.879, "C164": 1.884, "C163": 1.884, "Cl284": 2.047}, "bond_angles_degrees": [101.9, 107.4, 109.5, 111.1, 113.4, 113.4]}]}, "near_atoms_in_HSE06_angstrom": {"start": {"H285": [-0.34, -0.54, -1.01], "Cl284": [0.97, -0.71, -0.96], "O263": [0.55, -1.6, 1.73], "O255": [-1.92, -0.25, -1.56], "O272": [0.63, 1.1, 2.24], "Si214": [0.12, -0.39, 2.7], "N188": [0.44, 2.35, -1.43], "O238": [-2.81, -0.74, 0.7], "O243": [-1.48, -0.42, 2.89], "Si195": [-3.3, -0.75, -0.82], "Si177": [1.26, -0.91, -3.56], "Si220": [-0.8, 3.39, -0.83], "O225": [-0.95, 3.42, 0.79], "Si174": [-1.75, -0.19, -3.21], "Si190": [-2.95, -0.33, 2.25], "Si169": [0.41, 2.09, -3.17], "O226": [2.83, -2.47, 0.69], "O241": [-0.88, -3.51, -1.4], "C161": [-0.5, -1.48, -3.69], "C164": [1.7, 0.88, -3.78], "Si180": [3.39, 1.39, -3.16], "C163": [2.61, -2.15, -3.8], "Si176": [2.25, -3.86, -3.17], "Si179": [4.26, -1.6, -3.14], "Si146": [-0.4, -1.42, -5.63], "Si149": [1.69, 0.81, -5.67], "Si148": [2.56, -2.12, -5.68]}, "top, those over 0.1 Å from the start": {"H285": [0.0, 0.0, 0.0], "Cl284": [0.86, -0.63, -1.0], "O255": [-2.0, -0.19, -1.58], "Si177": [1.28, -0.92, -3.21]}, "end, those over 0.1 Å from the start": {"H285": [-0.81, 0.78, 0.32], "Cl284": [1.07, -0.84, -1.16], "O263": [0.63, -1.54, 1.65], "Si177": [1.25, -0.91, -3.19]}}, "other_routes_in_r²SCAN": ["Its top lies 0.09 eV over the given one's."], "run_times": ["r²SCAN relaxation in our DFT code (283 atoms): 42 s on 16 vCPUs (AMD EPYC).", "r²SCAN single point with a search for lower states in our DFT code, 6 runs (282 to 284 atoms): 96 to 536 s each on 16 vCPUs (AMD EPYC, Intel Xeon).", "sketches of the reaction's routes from a model of springs: 5 s on 2 vCPUs (AMD EPYC).", "searches for saddles and their ends with a learned potential, and not DFT (284 atoms): 71 s on one shared H100.", "r²SCAN single point in our DFT code, 3 runs (284 atoms): 141 to 202 s each on 16 vCPUs (AMD EPYC 9755).", "r²SCAN relaxation of a reaction's end in our DFT code, 8 runs (282 to 284 atoms): 91 to 356 s each on 16 vCPUs (AMD EPYC, AMD EPYC 9755, Intel Xeon).", "r²SCAN elastic band in our DFT code, 2 runs (284 atoms): 2,582 to 4,213 s each on 16 vCPUs (AMD EPYC, Intel Xeon).", "HSE06 relaxation in our DFT code (283 atoms): 272 s on 16 vCPUs (AMD EPYC).", "HSE06 single point with a search for lower states in our DFT code, 5 runs (283 to 284 atoms): 32 to 37 s each on one H100.", "HSE06 relaxation of a reaction's end in our DFT code, 2 runs (284 atoms): 767 to 1,305 s each on 16 vCPUs (Intel Xeon).", "HSE06 elastic band in our DFT code (284 atoms): 10,404 s on 32 vCPUs (Intel Xeon).", "HSE06 relaxation of a reaction's end in our DFT code (282 atoms): 18 s on one H200.", "HSE06 single point with a search for lower states in our DFT code (282 atoms): 27 s on one H200.", "HSE06 relaxation of a reaction's end in our DFT code (283 atoms): 14 s on one H100.", "HISS single point with a search for lower states in our DFT code, 4 runs (283 to 284 atoms): 48 to 49 s each on one H100.", "HISS single point with a search for lower states in our DFT code, 2 runs (282 to 283 atoms): 48 to 56 s each on one H200.", "RPBE single point with a search for lower states in our DFT code, 6 runs (282 to 284 atoms): 116 to 268 s each on 16 vCPUs (AMD EPYC, AMD EPYC 9755, Intel Xeon).", "r²SCAN+rVV10 single point with a search for lower states in our DFT code, 6 runs (282 to 284 atoms): 126 to 294 s each on 16 vCPUs (AMD EPYC, Intel Xeon).", "LC-ωPBE single point with a search for lower states in our DFT code, 4 runs (283 to 284 atoms): 69 to 81 s each on one H100.", "LC-ωPBE single point with a search for lower states in our DFT code, 2 runs (282 to 283 atoms): 71 to 79 s each on one H200.", "r²SCAN displacements of hydrogen in our DFT code, 3 runs (284 atoms): 239 to 468 s each on 16 vCPUs (AMD EPYC, Intel Xeon)."]}